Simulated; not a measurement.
{"formula": "BaPtAs2", "space_group": "Cmcm", "property": "Bader charges", "method": {"name": "r²SCAN, with Bader's analysis of the density", "program": "our DFT code", "known_error": "In our tests on over 100 crystals, our DFT code's and VASP's mean charges of an element differed by 0.01 e in the median, and by about 0.3 e at most, in perchlorates, where our DFT code's match a calculation with all the electrons."}, "notes": ["Sites are numbered by element in the order of the structure's list, and are given only where an element's atoms differ by 0.05 e or more.", "A Bader charge is not an oxidation state: in a salt it's usually smaller, and in an alloy it also counts how the atoms share the space.", "Our own script averages the atoms' charges, and gives any maximum of the density on a bond between two like atoms of a non-metal or metalloid to those atoms.", "Electrons between the atoms, as in an electride, count as an atom's unless the density has a maximum there.", "The values leave out spin–orbit coupling."], "values": {"mean_charges_e": {"Ba": 1.32, "Pt": -0.65, "As": -0.34}, "charges_of_unlike_sites_e": {"As1": -0.63, "As2": -0.05}, "mean_basin_volumes_Å3": {"Ba": 25.4, "Pt": 22.6, "As": 23.0}}, "structure": {"cell": {"a": 4.708, "b": 17.192, "c": 4.647}, "sites": [["Ba", "4c", 0, 0.1049, 0.25], ["Pt", "4c", 0, 0.3114, 0.25], ["As", "4c", 0, 0.4612, 0.25], ["As", "4c", 0, 0.7495, 0.25]], "relaxed_in": "r²SCAN", "starting_structure": "a calculated one from the Materials Project"}, "ground_state": {"method": "r²SCAN", "program": "our DFT code", "energy_above_hull_meV_per_atom": 27, "magnetic_order": "none"}, "run_times": {"this_property": ["Our DFT code, r²SCAN single point with Bader charges (8 atoms, 512 k-points): 31 s on 4 vCPUs (AMD EPYC)."]}}